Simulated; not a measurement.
{"formula": "BaFe12O19", "space_group": "P6_3/mmc", "property": "a first look at the phonon spectrum and its stability", "method": {"name": "harmonic phonons in a learned potential, starting from the crystal as relaxed in r²SCAN+U (U = 2.5 eV on Fe)", "program": "the learned potential PET-OMat", "settings": {"potential": "PET-OMat"}, "run_in": "PET-OMat", "by_quantity": ["highest phonon at Γ without LO–TO splitting: PET-OMat, harmonic, on a structure that the potential relaxed and DFT didn't"], "in_general": "The potential, and not DFT, relaxes the crystal. Force constants come from moving each atom in a supercell. A potential has no electric fields or spins, so the LO–TO splitting is missing. In PET-MAD, 14 of 217 non-magnetic crystals known at room temperature have imaginary modes, and nine in ten of the stable ones' entropies lie within 8% of measured ones (CRC Handbook; Robie and Hemingway, 1995). The potential gives the forces, and no DFT is run. Our own scripts relax the crystal, and find the force constants and frequencies at the calculated wavevectors. phonopy interpolates, and the scripts sum over its modes."}, "caution": "Some of these results are doubtful; see the notes after them.", "structure": {"cell": {"a": 5.912, "c": 23.184}, "sites": [["Ba", "2c", "1/3", "2/3", 0.25], ["Fe", "2a", 0, 0, 0], ["Fe", "2b", 0, 0, 0.25], ["Fe", "4f", "1/3", "2/3", 0.5273], ["Fe", "4f", "1/3", "2/3", 0.6904], ["Fe", "12k", 0.1686, 0.3372, 0.1083], ["O", "4e", 0, 0, 0.1514], ["O", "4f", "1/3", "2/3", 0.0548], ["O", "6h", 0.818, 0.636, 0.25], ["O", "12k", 0.1566, 0.3132, 0.5521], ["O", "12k", 0.4977, -0.0046, 0.1494]], "relaxed_in": "r²SCAN+U (U = 2.5 eV on Fe)", "starting_structure": "a measured one from the Crystallography Open Database"}, "values": {"has_no_imaginary_phonon_by_a_learned_potential": false, "lowest_optical_phonon_at_Γ_(negative_if_imaginary)_by_a_learned_potential_in_cm⁻¹": -25, "highest_phonon_at_Γ_without_the_LO_shift_by_a_learned_potential_in_cm⁻¹": 696, "lowest_phonon_among_the_waves_that_double_the_cell_(negative_if_imaginary)_by_a_learned_potential_in_cm⁻¹": -38, "most_imaginary_phonon_(negative_or_0_if_there_is_none)_by_a_learned_potential_in_cm⁻¹": -38, "top_of_the_phonon_spectrum_by_a_learned_potential_in_cm⁻¹": 724, "mean_phonon_frequency_by_a_learned_potential_in_cm⁻¹": null, "ratio_of_the_lowest_phonon_gap's_upper_edge_to_its_lower_(1_if_there_is_no_gap)_by_a_learned_potential": null, "zero-point_energy_by_a_learned_potential_in_meV_per_atom": null, "vibrational_entropy_at_298_K_by_a_learned_potential_in_J/(K·mol_of_atoms)": null, "harmonic_heat_capacity_at_298_K_by_a_learned_potential_in_J/(K·mol_of_atoms)": null}, "notes_on_the_results": {"notes": ["Harmonic phonons in the learned potential PET-OMat, which learned PBE, from moving each atom in a supercell at least 12 Å across. The potential itself relaxed the crystal, to 11.46 Å³ per atom, and every value here is for that structure, which DFT didn't relax. The potential has no electric fields, so a polar insulator's LO–TO splitting is missing, and the top of its spectrum may be too low. PET-OMat learned the oxides and fluorides of Fe with a Hubbard U. PET-OMat takes no spins as input, and learned mostly from parallel ones.", "Stability: there are imaginary modes at 3 of the 4 wavevectors that were calculated. The lowest mode is 38i cm⁻¹ at M. It has 97% of its kinetic energy on Fe, and moves the atoms mostly along c. Fe moves furthest. So in this potential the crystal would distort at 0 K. A potential can invent such a mode, and only DFT can settle it.", "At Γ the optical modes are at 25i, 22, 49 (×2), 50 (×2), 84 (×2), 86 (×2), 93, 94, 95 (×2), 117, 122 (×2), 127, 127, 131 (×2), 133, 133, 141, 154 (×2), 159 (×2), 160 (×2), 163 (×2), 168 (×2), 171 (×2), 172, 172, 176 (×2), 178, 181 (×2), 190, 192, 194, 196, 202, 213 (×2), 214 (×2), 216 (×2), 216 (×2), 230 (×2), 235 (×2), 236, 238 (×2), 249 (×2), 260, 260, 262 (×2), 265 (×2), 267 (×2), 268 (×2), 269 (×2), 280 (×2), 281, 285, 293, 297 (×2), 298, 298, 299 (×2), 301, 307, 308 (×2), 310, 320 (×2), 325, 329 (×2), 331 (×2), 336, 337 (×2), 341, 341 (×2), 365 (×2), 368 (×2), 371, 376 (×2), 380 (×2), 385, 387, 398 (×2), 398, 398 (×2), 399 (×2), 400 (×2), 407, 416, 423 (×2), 424 (×2), 427, 427 (×2), 427 (×2), 433, 437, 437, 437, 438, 438, 465, 467, 475, 476, 495 (×2), 496 (×2), 496 (×2), 497 (×2), 498 (×2), 498 (×2), 500 (×2), 501 (×2), 515 (×4), 551, 568, 577 (×2), 577, 578, 579 (×2), 580 (×2), 582 (×2), 640, 640, 642, 656, 664, 664, 668, 670, 696 and 696 cm⁻¹. The whole spectrum's top is 724 cm⁻¹.", "On the zone's boundary, where a wave doubles the cell, the lowest mode at each point is 38i cm⁻¹ at M, 35i cm⁻¹ at L and 9 cm⁻¹ at A.", "The following don't count as values, since they need every mode to be real. With every imaginary mode, which is 1.0% of all, taken as a real one of the same size, the sums over the zone give a mean frequency of 335 cm⁻¹, a zero-point energy of 62.3 meV per atom, and at 298 K an entropy of 19.5 and a heat capacity of 19.7 J/(K·mol of atoms). The lowest gap in the spectrum runs from 479 to 486 cm⁻¹.", "Dispersion: the lowest and highest modes' frequencies in cm⁻¹ along three lines from Γ, in the reciprocal axes of the conventional cell, up to the wave that doubles the primitive cell. A point with * is interpolated. A mode with * that lies below the lowest calculated one may be the interpolation's own error.", "Along (ζ, 0, 0), ζ = 0: 25i, 0 (×3), 22, 49 (×2), 50 (×2), 84 (×2), 86 (×2), 93, 94, 95 (×2), 117, 122 (×2), 127, 127, 131 (×2), …, 664, 664, 668, 670, 696 (×2); ζ = 1/4*: 33i, 20i, 53, 55, 67, 75, 79, 85, 87, 88, 96, 97, 99, 113, 119, …, 654, 670, 675, 712, 714; ζ = 1/2: 38i, 33i, 76, 78, 90, 90, 92, 94, 109, 110, 115, 116, 117, 119, 126, …, 664, 668, 675, 719, 720.", "Along (ζ, ζ, 0), ζ = 0: as above; ζ = 1/3*: 40i, 38i, 84 (×2), 85, 89, 93 (×2), 120 (×2), 122, 123, 126 (×2), 135 (×2), 136, 140, 142, 148 (×2), …, 645, 658, 668, 675, 724 (×2); ζ = 1/2: 38i, 33i, 76, 78, 90, 90, 92, 94, 109, 110, 115, 116, 117, 119, 126, …, 664, 668, 675, 719, 720.", "Along (0, 0, ζ), ζ = 0: as above; ζ = 1/4*: 19i, 13 (×2), 20, 25, 38 (×2), 60 (×2), 73, 78 (×2), 90 (×2), 95 (×2), 108, 117, 124 (×2), 127, 127, …, 664, 664, 668, 670, 696 (×2); ζ = 1/2: 9 (×2), 25 (×4), 49 (×2), 70 (×4), 93 (×4), 115 (×2), 126 (×4), 127 (×2), 133 (×2), 157 (×2), 158 (×4), 160 (×4), 170 (×4), 172 (×2), 178 (×4), …, 640 (×2), 648 (×2), 664 (×2), 669 (×2), 696 (×2)."], "on_the_method": {"caveats": ["Stability: there are imaginary modes at 3 of the 4 wavevectors that were calculated.", "The following don't count as values, since they need every mode to be real. With every imaginary mode, which is 1.0% of all, taken as a real one of the same size, the sums over the zone give a mean frequency of 335 cm⁻¹, a zero-point energy of 62.3 meV per atom, and at 298 K an entropy of 19.5 and a heat capacity of 19.7 J/(K·mol of atoms).", "Dispersion: the lowest and highest modes' frequencies in cm⁻¹ along three lines from Γ, in the reciprocal axes of the conventional cell, up to the wave that doubles the primitive cell. A point with * is interpolated. A mode with * that lies below the lowest calculated one may be the interpolation's own error."]}}, "run_times": {"this_calculation": ["The learned potential PET-OMat, relaxation, and finite-displacement phonons in a supercell (512 atoms, 384 displacements): 3.8 min on 16 vCPUs (AMD EPYC).", "phonopy, phonon spectrum and thermal properties from given force constants (64 atoms): 5 s on 4 vCPUs (AMD EPYC).", "phonopy, phonon dispersion from given force constants (64 atoms): 3 s on 4 vCPUs (AMD EPYC).", "Together these used 61 vCPU-minutes."]}}